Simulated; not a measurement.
{"material": "amorphous Si₇₈Al₂₂ oxynitride with 64% N", "family": "silicate glasses and oxynitrides", "design": {"base": "Si", "second": "Al", "second_percent": 22, "third": null, "third_percent": 0, "fourth": null, "fourth_percent": 0, "nitrogen": 64}, "nominal_atomic_percent": {"Al": 9.05, "N": 37.68, "O": 21.2, "Si": 32.07}, "method": "One cell of this glass, which learned potentials quenched from the melt and DFT then relaxed. One cell's values scatter about the glass's. Springs kept the hot anions from pairing. So fast a quench leaves more disorder than a real glass has, and the composition may really crystallise or unmix. VASP then calculated the cells in r²SCAN+rVV10 at one k-point, without spin. A cell counts as relaxed if no force is over 0.15 eV/Å. A learned potential proposes how the ions follow a strain or a field, and directions in which it slides are pinned. That can leave one cell's modulus a fifth too high. The moduli are Voigt's averages, an upper bound. Neighbours are counted within 1.32 times the cation's usual distance to its three nearest anions, and their means are over the cations. The mean bond length averages each kind of bond's median. The formation energy is from the elements' crystals and molecules, whose runs had their own cutoff and k-meshes, with no correction. The electrons' responses are plain r²SCAN's. The spectrum is of independent electrons on a finer mesh, with the empty bands raised by HSE06's shift. Tauc's line is fitted where α is 30,000 to 200,000 per cm, and no gap is given where it ends well below the cells' lowest transitions. The index is at 633 nm, from ε∞ in a finite field, with that spectrum's dispersion.", "check_against_measurements": {"summary": "Against measurements on dense films and bulk glasses of oxides and oxynitrides, this method's mean error, and its root-mean-square error in a change, were: density 1% low and 5% (45 cases); Young's modulus 18% low and 21% (29 cases); index 1% high and 3% (34 cases); dielectric constant κ 3% low and 37% (76 cases); Tauc gap 13% low and 23% (31 cases, and 1 with no value). Over amorphous materials of all sorts, they were 1% high and 2% for 50 bond lengths, and 1% high and 13% for 53 coordination numbers. No formation energy or thermal conductivity was compared.", "properties": {"density": {"bar": "met", "least_change_taken_as_resolved": "12%"}, "Young's modulus": {"bar": "missed, with an error in a change of 21% (23% among films), against a bar of 11% and 64% for predicting no change", "least_change_taken_as_resolved": "26%"}, "refractive index": {"bar": "missed, with an error in a change of 4.1% among films, against a bar of 3.5% and 19% for predicting no change", "least_change_taken_as_resolved": "7%"}, "dielectric constant κ": {"bar": "missed, with an error in a change of 37% (45% among films), against a bar of 15% and 90% for predicting no change", "least_change_taken_as_resolved": "45%"}, "Tauc gap": {"bar": "missed, with an error in a change of 23%, against a bar of 9% and 39% for predicting no change", "least_change_taken_as_resolved": "26%"}, "mean bond length": {"bar": "missed, with an error in a change of 2.7% among films, against a bar of 2% and 22% for predicting no change", "least_change_taken_as_resolved": "4%"}, "mean coordination number": {"bar": "missed, with an error in a change of 13% (15% among films), against a bar of 10% and 69% for predicting no change", "least_change_taken_as_resolved": "17%"}}}, "atoms_in_the_cell": {"Al": 9, "N": 37, "O": 20, "Si": 31}, "density_g_per_cm3": 2.923, "youngs_modulus_gpa": 187.595, "mean_coordination": 4.15, "mean_bond_length_angstrom": 1.754, "formation_energy_ev_per_atom": -1.679, "static_dielectric_constant": 8.343, "refractive_index": 1.874, "tauc_gap_ev": 5.015, "bulk_modulus_gpa": 135.75, "shear_modulus_gpa": 73.875, "electronic_dielectric_constant": 3.431, "hse06_gap_between_levels_at_gamma_ev": 4.488, "failures": [], "structure_from_the_learned_potential": {"cubic_cell_side_angstrom": 10.362, "positions_angstrom": {"Al": [[6.172, 4.35, 0.2], [4.4, 0.457, 1.097], [3.7, 0.23, 3.873], [6.46, 7.801, 6.515], [9.179, 7.522, 6.248], [7.568, 10.106, 1.903], [5.355, 8.668, 3.05], [5.751, 0.549, 6.345], [7.731, 2.615, 5.697]], "N": [[2.869, 3.182, 5.376], [5.991, 0.583, 1.959], [5.53, 9.239, 7.363], [6.439, 1.131, 8.324], [8.833, 0.586, 0.91], [5.411, 10.156, 4.531], [0.812, 7.071, 9.265], [3.524, 0.639, 7.038], [4.345, 4.715, 0.739], [5.353, 4.507, 4.48], [9.064, 8.235, 0.178], [6.971, 9.313, 9.959], [5.693, 2.522, 6.271], [1.593, 3.474, 0.998], [0.693, 1.226, 6.497], [9.263, 0.212, 8.515], [0.035, 5.726, 0.841], [9.88, 2.671, 9.75], [0.634, 4.645, 3.576], [9.782, 9.245, 5.628], [9.026, 5.108, 8.793], [6.328, 4.526, 8.532], [4.85, 6.818, 3.251], [7.996, 5.547, 3.741], [8.213, 2.735, 7.493], [1.015, 8.617, 1.449], [7.817, 7.145, 7.498], [3.734, 9.469, 2.336], [1.822, 1.616, 9.002], [7.534, 8.157, 4.957], [2.894, 5.897, 5.046], [7.677, 0.63, 6.064], [7.021, 8.15, 2.128], [1.669, 8.044, 3.77], [2.156, 0.537, 4.662], [4.292, 0.103, 9.666], [7.508, 3.046, 10.311]], "O": [[9.048, 3.561, 5.106], [9.397, 7.748, 3.08], [3.227, 8.151, 8.17], [1.184, 9.532, 8.337], [9.89, 6.131, 5.517], [0.046, 10.303, 3.473], [7.847, 0.2, 3.618], [5.25, 6.706, 6.056], [1.298, 4.396, 8.891], [6.934, 6.407, 10.113], [9.44, 3.235, 1.961], [3.158, 4.484, 2.855], [4.602, 1.959, 3.843], [7.035, 2.624, 3.882], [1.249, 7.52, 6.618], [3.003, 6.915, 1.451], [3.699, 2.022, 1.327], [4.346, 2.704, 8.661], [3.388, 8.558, 5.635], [6.513, 4.454, 1.928]], "Si": [[7.5, 5.841, 8.525], [4.635, 6.03, 4.773], [4.079, 5.835, 2.013], [2.205, 7.449, 5.267], [8.845, 2.303, 0.73], [6.762, 4.321, 3.453], [0.578, 0.648, 8.132], [9.494, 4.959, 4.512], [0.197, 7.449, 0.499], [5.793, 10.049, 8.97], [0.201, 5.48, 9.423], [8.72, 9.852, 9.976], [8.048, 1.08, 7.694], [7.409, 7.83, 0.403], [0.326, 4.324, 1.858], [8.243, 9.762, 5.022], [2.512, 8.255, 2.226], [3.836, 9.192, 7.07], [0.558, 0.083, 5.093], [5.884, 2.917, 8.003], [3.255, 3.54, 1.347], [4.609, 3.103, 5.078], [7.887, 7.271, 3.472], [6.162, 1.123, 3.533], [0.287, 8.753, 3.025], [1.15, 2.998, 9.754], [1.607, 8.004, 8.152], [2.197, 4.509, 4.309], [2.327, 1.584, 5.973], [8.552, 3.474, 8.979], [3.5, 1.293, 8.701]]}}, "structure_relaxed_by_dft": {"cubic_cell_side_angstrom": 10.351, "positions_angstrom": {"Al": [[6.168, 4.362, 0.197], [4.403, 0.464, 1.093], [3.694, 0.253, 3.858], [6.462, 7.788, 6.512], [9.188, 7.518, 6.245], [7.554, 10.092, 1.899], [5.345, 8.653, 3.078], [5.734, 0.55, 6.333], [7.714, 2.606, 5.686]], "N": [[2.861, 3.182, 5.379], [5.996, 0.615, 1.934], [5.528, 9.222, 7.348], [6.427, 1.122, 8.315], [8.829, 0.565, 0.909], [5.403, 10.155, 4.515], [0.81, 7.063, 9.257], [3.532, 0.637, 7.031], [4.346, 4.713, 0.744], [5.344, 4.503, 4.47], [9.043, 8.21, 0.177], [6.956, 9.281, 9.937], [5.686, 2.519, 6.264], [1.589, 3.458, 1.011], [0.694, 1.219, 6.502], [9.247, 0.203, 8.504], [0.042, 5.715, 0.843], [9.869, 2.648, 9.741], [0.625, 4.636, 3.574], [9.778, 9.234, 5.602], [9.022, 5.098, 8.781], [6.334, 4.516, 8.525], [4.842, 6.811, 3.246], [7.991, 5.548, 3.736], [8.195, 2.728, 7.486], [1.011, 8.615, 1.437], [7.824, 7.142, 7.494], [3.739, 9.467, 2.332], [1.83, 1.612, 8.996], [7.528, 8.143, 4.953], [2.885, 5.896, 5.042], [7.672, 0.629, 6.05], [7.001, 8.144, 2.128], [1.663, 8.039, 3.756], [2.156, 0.542, 4.66], [4.284, 0.087, 9.657], [7.497, 3.041, 10.301]], "O": [[9.026, 3.559, 5.108], [9.38, 7.751, 3.056], [3.224, 8.135, 8.162], [1.188, 9.53, 8.35], [9.89, 6.119, 5.518], [0.043, 10.308, 3.465], [7.826, 0.191, 3.608], [5.253, 6.698, 6.047], [1.301, 4.379, 8.886], [6.921, 6.382, 10.113], [9.424, 3.217, 1.962], [3.145, 4.487, 2.853], [4.587, 1.968, 3.834], [7.024, 2.619, 3.879], [1.235, 7.536, 6.609], [3.013, 6.925, 1.431], [3.693, 2.022, 1.307], [4.351, 2.693, 8.665], [3.385, 8.556, 5.622], [6.522, 4.461, 1.923]], "Si": [[7.5, 5.836, 8.515], [4.624, 6.024, 4.767], [4.074, 5.837, 2.007], [2.196, 7.448, 5.258], [8.828, 2.281, 0.73], [6.755, 4.324, 3.45], [0.572, 0.655, 8.14], [9.48, 4.954, 4.507], [0.192, 7.44, 0.5], [5.779, 10.028, 8.957], [0.207, 5.471, 9.413], [8.705, 9.827, 9.961], [8.038, 1.07, 7.683], [7.391, 7.811, 0.412], [0.317, 4.311, 1.859], [8.24, 9.751, 5.01], [2.51, 8.26, 2.213], [3.833, 9.177, 7.063], [0.56, 0.096, 5.084], [5.889, 2.904, 7.999], [3.252, 3.542, 1.344], [4.601, 3.105, 5.078], [7.877, 7.268, 3.47], [6.153, 1.13, 3.515], [0.284, 8.756, 3.013], [1.151, 2.984, 9.756], [1.602, 7.999, 8.148], [2.187, 4.505, 4.312], [2.325, 1.584, 5.978], [8.545, 3.466, 8.97], [3.5, 1.285, 8.699]]}}, "run_times": ["melt and quench on the learned potential PET-MAD-S 1.6 (with VASP's single points, to correct its pressure), 6 runs (97 to 102 atoms): 6,983 to 9,244 s each on 4 vCPUs (AMD EPYC).", "r²SCAN+rVV10 relaxation in VASP, 6 runs (97 to 102 atoms): 198 to 857 s each on 16 vCPUs (AMD EPYC, Intel Xeon).", "r²SCAN response to a field in VASP, 4 runs (97 to 102 atoms): 378 to 2,384 s each on 16 vCPUs (AMD EPYC, Intel Xeon).", "r²SCAN+rVV10 force constants in VASP, 4 runs (97 to 102 atoms): 412 to 597 s each on 16 vCPUs (AMD EPYC, Intel Xeon).", "r²SCAN+rVV10 elastic constants in VASP, 6 runs (97 to 102 atoms): 501 to 728 s each on 16 vCPUs (AMD EPYC, Intel Xeon).", "HSE06 levels in VASP, 4 runs (97 to 102 atoms): 86 to 146 s each on 16 vCPUs (AMD EPYC).", "r²SCAN optical spectrum in VASP, 4 runs (97 to 102 atoms): 339 to 544 s each on 16 vCPUs (AMD EPYC, Intel Xeon)."]}